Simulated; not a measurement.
{"formula": "GaZr4Se8", "space_group": "R-3m", "property": "Bader charges", "method": {"name": "r²SCAN+rVV10, with Bader's analysis of the density", "program": "our DFT code", "known_error": "In our tests on over 100 crystals, our DFT code's and VASP's mean charges of an element differed by 0.01 e in the median, and by about 0.3 e at most, in perchlorates, where our DFT code's match a calculation with all the electrons."}, "notes": ["A Bader charge is not an oxidation state: in a salt it's usually smaller, and in an alloy it also counts how the atoms share the space.", "Our own script averages the atoms' charges, and gives any maximum of the density on a bond between two like atoms of a non-metal or metalloid to those atoms.", "Electrons between the atoms, as in an electride, count as an atom's unless the density has a maximum there."], "structure": {"cell": {"a": 7.514, "c": 20.455}, "sites": [["Ga", "3a", 0, 0, 0], ["Zr", "3b", 0, 0, 0.5], ["Zr", "9d", 0.5, 0, 0.5], ["Se", "6c", 0, 0, 0.2444], ["Se", "18h", 0.1663, 0.8337, 0.5793]], "relaxed_in": "r²SCAN+rVV10", "starting_structure": "a calculated one from the Alexandria database"}, "values": {"mean_charges_e": {"Ga": 0.74, "Zr": 1.95, "Se": -1.06}, "mean_basin_volumes_Å3": {"Ga": 17.5, "Zr": 13.6, "Se": 32.6}}, "ground_state": {"method": "r²SCAN+rVV10", "program": "our DFT code", "energy_above_hull_meV_per_atom": 42, "magnetic_order": "none"}, "run_times": {"this_property": ["Our DFT code, r²SCAN+rVV10 single point with Bader charges (13 atoms, 320 k-points): 38 s on 4 vCPUs (AMD EPYC 9R45)."]}}